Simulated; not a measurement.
{"formula": "FePd2Au2", "space_group": "I4/mmm", "property": "altermagnetism and spin splitting", "method": {"name": "r²SCAN", "program": "dft", "known_error": "Its classing of a given order agreed with a second analysis for all 137 antiferromagnets in our tests, so it is as sure as the calculated order and structure."}, "notes": ["These values belong to the calculated collinear order, which may well not be the real one, and another order would have others.", "The values leave out spin–orbit coupling.", "The remaining notes are on the crystal's structure and ground state.", "r²SCAN puts the magnetic metals Cr, Fe and Co too low in energy beside many of their compounds, so one that has been made can seem unstable, most of all where that element is among its competing phases.", "r²SCAN can give a metal moments that are too large, or that the real one lacks, and can choose the wrong order."], "caution": "The crystal's structure or ground state is in some doubt; see the notes after the results.", "structure": {"cell": {"a": 2.907, "c": 18.445}, "sites": [["Fe", "2a", 0, 0, 0], ["Pd", "4e", 0, 0, 0.4142], ["Au", "4e", 0, 0, 0.1939]], "relaxed_in": "r²SCAN", "starting_structure": "a calculated one from the Alexandria database"}, "values": {"is_altermagnet": false, "largest_spin_moment_within_a_sphere_μB": 3.42}, "ground_state": {"method": "r²SCAN", "program": "dft", "energy_above_hull_meV_per_atom": 3, "magnetic_order": "antiferromagnetic", "kind_of_order_is_decided_in_this_method": false}, "notes_on_the_results": {"notes": ["In the calculated order, spins are parallel out to 9.19 Å, and opposed in all of the Fe–Fe pairs at 9.45 Å and in all at 10.30 Å. The real crystal's pattern can be another.", "It isn't an altermagnet, since a translation takes one spin's atoms to the other's, which makes the two spins' bands the same at every k-point. None of the orders that were searched is one.", "The remaining notes are on the crystal's structure and ground state.", "The magnetic order is undecided, since the lowest states are too close to rank with confidence."]}}